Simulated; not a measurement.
{"formula": "Y3Si", "space_group": "Pnma", "property": "electric field gradients and quadrupole couplings", "method": {"name": "r²SCAN", "program": "dft", "known_error": "In our tests on 74 crystals, none a known magnet or with a U, 83 quadrupole couplings lay typically 10% from the measured ones, but small ones can be far off, and in four salts with nearly degenerate d orbitals Fe's Mössbauer splittings were mostly 1.6 to 3 times too large."}, "notes": ["The gradients are for atoms at rest. Vzz is the tensor's principal value of largest size. A site's number counts its element's sites in the structure's order.", "The gradients are those of the magnetic state, whose order, uneven filling of the orbitals or slight distortion can give a site a gradient or an asymmetry that the structure's symmetry forbids. Where it makes a site's atoms differ, the largest is given.", "The remaining notes are on the crystal's structure and ground state.", "r²SCAN can give a metal moments that are too large, or that the real one lacks, and can choose the wrong order."], "caution": "Some of these results are doubtful; see the notes after them.", "structure": {"cell": {"a": 7.669, "b": 9.226, "c": 6.348}, "sites": [["Y", "4c", 0.0331, 0.25, 0.1347], ["Y", "8d", 0.1769, 0.0578, 0.6516], ["Si", "4c", 0.376, 0.25, 0.9346]], "relaxed_in": "r²SCAN", "starting_structure": "a calculated one from the Open Quantum Materials Database"}, "values": {"sites": {"Y1": {"Vzz_1e21_V_per_m2": -7.08, "asymmetry": 0.84}, "Y2": {"Vzz_1e21_V_per_m2": 4.79, "asymmetry": 0.39}, "Si": {"Vzz_1e21_V_per_m2": -2.21, "asymmetry": 0.44, "Vzz_axis": "at 41° to its shortest bond (to Y)"}}}, "ground_state": {"method": "r²SCAN", "program": "dft", "energy_above_hull_meV_per_atom": 24, "magnetic_order": "ferromagnetic", "kind_of_order_is_decided_in_this_method": false}, "notes_on_the_results": {"notes": ["By Löwdin's projections, Si's p orbital along the axis of Vzz holds 1.18 electrons, and the two across it 1.11 each on average. These counts move charge from anions to cations, so they compare only between sites with like neighbours, and to about 0.03 electron. In our tests an imbalance of under 0.2 electron followed the gradient poorly.", "At Y1 and Y2, a coarser mesh of k-points may change the gradient by up to a quarter, or by 0.04 × 10²¹ V/m² where it is small.", "Where the asymmetry is near 1, Vzz's sign and axis say little.", "The remaining notes are on the crystal's structure and ground state.", "The magnetic order is undecided, since the lowest states are too close to rank with confidence."]}, "run_times": {"this_property": ["r²SCAN single point with electric field gradients, 2 runs (16 atoms, spin-polarised): 39 s (200 k-points) and 76 s (420 k-points) on 16 vCPUs (AMD EPYC).", "r²SCAN single point (16 atoms, 192 k-points, spin-polarised): 61 s on 16 vCPUs (AMD EPYC).", "Together these used 47 vCPU-minutes."]}}